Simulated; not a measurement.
{"formula": "Ni5PdS8", "space_group": "F-43m", "property": "magnetic moments under pressure", "method": {"name": "r²SCAN, from cells of slightly less and more volume with the shape and atoms relaxed, at 0 K", "program": "dft", "known_error": "In our tests of r²SCAN on three strongly magnetic metals, the net moment's fall with pressure was within 12% of the measured one in two of them, but three times too small in YFe₂, and in 29 crystals whose d ln m/d ln V was 1 or more, another meta-GGA found no magnetic order in half, and typically differed by a factor of two in the rest."}, "notes": ["The remaining notes are on the crystal's structure and ground state.", "Without a U, r²SCAN can turn an insulating sulfide or selenide with moments into a metal, as r²SCAN did GaV₄S₈ in our tests, though most such metals had no gap in HSE06 either."], "caution": "The crystal's structure or ground state is in some doubt; see the notes after the results.", "structure": {"cell": {"a": 9.534}, "sites": [["Ni", "4a", 0, 0, 0], ["Ni", "16e", 0.6249, 0.6249, 0.6249], ["Pd", "4c", 0.25, 0.25, 0.25], ["S", "16e", 0.3889, 0.3889, 0.3889], ["S", "16e", 0.8665, 0.8665, 0.8665]], "relaxed_in": "r²SCAN", "starting_structure": "a calculated one from the Alexandria database"}, "values": {"log_moment_slope_with_log_volume": 11.7, "hydrostatic_bulk_modulus_GPa": 108}, "ground_state": {"method": "r²SCAN", "program": "dft", "energy_above_hull_meV_per_atom": 32, "magnetic_order": "ferrimagnetic"}, "notes_on_the_results": {"notes": ["With 2% less and more volume (steps of 0.02 in ln V), and the shape and atoms relaxed, in the same magnetic order, the pressure changes by +2.30 and −2.00 GPa, which is a bulk modulus of 108 GPa.", "The integral of the spin density's size, which is 0.16 μB per atom, changes by −22.18% when squeezed and by +24.73% when stretched, so d ln m/d ln V is 11.73. The net moment changes by +0.012 and −0.055 μB per formula unit.", "The remaining notes are on the crystal's structure and ground state.", "DFT often gives a metal weak moments that the real one lacks, so this one's may not be real."]}, "run_times": {"this_property": ["r²SCAN relaxation in a fixed cell, 4 runs (14 atoms, 432 k-points, spin-polarised): from 19 s to 26 s (both of those: 3 steps) on 16 vCPUs (AMD EPYC), summing to 92 s."]}}